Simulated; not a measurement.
{"formula": "Sr2ZnRhO6", "space_group": "I4/m", "property": "altermagnetism and spin splitting", "method": {"name": "r²SCAN", "program": "dft", "known_error": "Its classing of a given order agreed with a second analysis for all 137 antiferromagnets in our tests, so it is as sure as the calculated order and structure."}, "notes": ["The remaining notes are on the crystal's structure and ground state.", "r²SCAN can choose the wrong magnetic order, or give one to a crystal that really has none."], "caution": "The crystal's structure or ground state is in some doubt; see the notes after the results.", "values": {"is_altermagnet": false, "largest_spin_moment_within_a_sphere_μB": 1.24}, "structure": {"cell": {"a": 5.521, "c": 8.014}, "sites": [["Sr", "4d", 0, 0.5, 0.25], ["Zn", "2a", 0, 0, 0], ["Rh", "2b", 0, 0, 0.5], ["O", "4e", 0, 0, 0.2591], ["O", "8h", 0.2153, 0.2998, 0]], "relaxed_in": "r²SCAN", "starting_structure": "a calculated one from the Open Quantum Materials Database"}, "ground_state": {"method": "r²SCAN", "program": "dft", "energy_above_hull_meV_per_atom": 0, "magnetic_order": "antiferromagnetic"}, "notes_on_the_results": {"notes": ["In the calculated order, spins are parallel out to 5.52 Å, and opposed in all of the Rh–Rh pairs at 5.59 Å and in none at 7.81 Å. The real crystal's pattern can be another.", "It isn't an altermagnet, since a translation takes one spin's atoms to the other's, which makes the two spins' bands the same at every k-point. None of the orders that were searched is one.", "The remaining notes are on the crystal's structure and ground state.", "Without a U, the gap in r²SCAN of a compound with moments on an open d shell can be several times too narrow.", "The ground state leaves out spin–orbit coupling, which is strong on Rh, and can change or remove the moments, and with them the order and any gap."]}}